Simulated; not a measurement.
{"series": "The resistance of the (11-27)[1-100] symmetric tilt boundary in hcp conductors", "what_changes": "the conductor, and with it any crystal structure and the boundary's lowest form, such as which element lies on its plane", "about": "These values are gathered from the members' own records, and the series may have further members that aren't given here. A pair of members is compared in the methods that have both. The methods disagree on it if two put it in opposite orders, each by more than any stated margin, and it's otherwise too close to tell if one is within that margin. Signs are counted likewise. A percentage is null where the mean size is within the margin. Agreement between methods doesn't show that they're right.", "quantities": [{"quantity": "the specific resistance at 300 K, in fΩ m²", "methods_and_checks": [{"for": ["Co (hcp)"], "about": "The resistance leaves out the perfect crystals' ballistic one. In a magnet each spin's resistance is found alone, and the two are combined in parallel. This method missed its lab check. As a share of what measured polycrystals show for each boundary crossed, which is itself uncertain by up to twofold, the median resistance of clean coincidence boundaries was about 90% in Al, 20% in Cu and 20% in Ni. Against less certain measurements it was about 50% in Au and 80% in Mo. Aluminium's coherent twin resisted 9 times as much as in its one measurement, in each of two programs. Earlier studies by this method missed too, as real boundaries in bulk metals resisted more than the calculated ones."}, {"for": ["Hf (hcp)", "Re (hcp)"], "about": "Landauer transmission from plane-wave DFT, in r²SCAN, PBEsol, LAK (the meta-GGA of Lebeda, Aschebrock and Kümmel) and PBEsol+SOC (with spin–orbit coupling), across one flat, ordered boundary that r²SCAN relaxed from potentials' proposals. The resistance leaves out the perfect crystals' ballistic one. This method missed its lab check. As a share of what measured polycrystals show for each boundary crossed, which is itself uncertain by up to twofold, the median resistance of clean coincidence boundaries was about 90% in Al, 20% in Cu and 20% in Ni. Against less certain measurements it was about 50% in Au and 80% in Mo. Aluminium's coherent twin resisted 9 times as much as in its one measurement, in each of two programs. Earlier studies by this method missed too, as real boundaries in bulk metals resisted more than the calculated ones."}, {"for": ["Ru (hcp)", "Zr (hcp)"], "about": "Landauer transmission from plane-wave DFT, in r²SCAN, PBEsol and LAK (the meta-GGA of Lebeda, Aschebrock and Kümmel), across one flat, ordered boundary that r²SCAN relaxed from potentials' proposals. The resistance leaves out the perfect crystals' ballistic one. This method missed its lab check. As a share of what measured polycrystals show for each boundary crossed, which is itself uncertain by up to twofold, the median resistance of clean coincidence boundaries was about 90% in Al, 20% in Cu and 20% in Ni. Against less certain measurements it was about 50% in Au and 80% in Mo. Aluminium's coherent twin resisted 9 times as much as in its one measurement, in each of two programs. Earlier studies by this method missed too, as real boundaries in bulk metals resisted more than the calculated ones."}, {"for": ["Ti (hcp)"], "about": "Landauer transmission from plane-wave DFT, in r²SCAN, PBEsol and LDA, across one flat, ordered boundary that r²SCAN relaxed from potentials' proposals. The resistance leaves out the perfect crystals' ballistic one. This method missed its lab check. As a share of what measured polycrystals show for each boundary crossed, which is itself uncertain by up to twofold, the median resistance of clean coincidence boundaries was about 90% in Al, 20% in Cu and 20% in Ni. Against less certain measurements it was about 50% in Au and 80% in Mo. Aluminium's coherent twin resisted 9 times as much as in its one measurement, in each of two programs. Earlier studies by this method missed too, as real boundaries in bulk metals resisted more than the calculated ones."}], "members": [{"member": "Co (hcp)"}, {"member": "Hf (hcp)", "note": "The bicrystal in which it was searched was distorted even in its grains' middles, so thicker grains may have another form.", "r²SCAN": 2.07, "PBEsol": 2.14, "LAK": 2.04, "PBEsol+SOC": 2.23}, {"member": "Re (hcp)", "note": "The bicrystal in which it was searched was distorted even in its grains' middles, so thicker grains may have another form. In the transmission's longer slab r²SCAN leaves a force of 0.19 eV/Å on a relaxed atom.", "r²SCAN": 1.02, "PBEsol": 0.984, "LAK": 1.1, "PBEsol+SOC": 1.41}, {"member": "Ru (hcp)", "note": "In the transmission's longer slab r²SCAN leaves a force of 0.15 eV/Å on a relaxed atom.", "r²SCAN": 0.739, "PBEsol": 0.741, "LAK": 0.746}, {"member": "Ti (hcp)", "note": "A lower candidate was set aside, since its grains had distorted to their middles or its relaxation hadn't ended. The bicrystal in which it was searched was distorted even in its grains' middles, so thicker grains may have another form. In r²SCAN: a crystal's potential in the slab strays from its bulk's by over 0.15 eV somewhere, so the slab may be too short. In r²SCAN: the program warned of bulk lead scf. In PBEsol and LDA: the program warned of lost moment.", "PBEsol": 3.29, "LDA": 3.26}, {"member": "Zr (hcp)", "note": "The bicrystal in which it was searched was distorted even in its grains' middles, so thicker grains may have another form.", "r²SCAN": 3.27, "PBEsol": 3.18, "LAK": 3.42}]}]}